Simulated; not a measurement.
{"formula": "MgWO4", "space_group": "P2/c", "property": "the gap in a hybrid that is tuned to an exact condition in this crystal", "method": {"name": "an optimally tuned hybrid, starting from the crystal as relaxed in r²SCAN", "program": "Our DFT code; Quantum ESPRESSO 7.5 and the patched development version 8.0dev_s227 for the tuning; Wannier90 4.0.3", "run_in": "an optimally tuned hybrid with spin–orbit coupling", "in_general": "It is a PBE-based variant of Wing et al.'s hybrid (arXiv:2012.03278). Exact exchange has a share 1/ε∞ at long range. At short range it is tuned until removing an electron from a valence Wannier function costs its level's depth. Elements beyond Ni bring spin–orbit coupling. On 16 simple solids' measured cells, ours missed measured gaps by 0.13 eV on average, 0.4 at worst, allowing for omitted zero-point motion. Quantum ESPRESSO gives the energies, Wannier90 the function, pydefect the images' term and our DFT code the bands. Our own scripts find the share and the function's level and spread, and take spin–orbit coupling and off-mesh edges from a simpler hybrid.", "caveats": ["With r²SCAN's permittivity in place of a hybrid's, this version's gaps lay 0.1 eV under the published method's on average in 16 solids, and 0.3 eV under at most."]}, "notes": ["The crystal as relaxed in r²SCAN was calculated, with no atom moved, in a hybrid based on PBE whose share of exact exchange changes smoothly with the distance between electrons, from one value to another, and is half-way at 1.3 Å. That distance, set by a range parameter of 0.2 per bohr, is held fixed. Quantum ESPRESSO and Wannier90 tuned the share, and our DFT code gave the bands.", "The share at short range was tuned on a Wannier function of the topmost isolated valence bands (12 per formula unit), the one whose mean level was highest in a first trial. Its centre is at O, and its spread is 1.08 Å².", "None of the solids behind this hybrid's stated error has an element beyond Ba, so its error here may be larger."], "values": {"band_gap_by_the_optimally_tuned_hybrid_in_eV": 5.55, "excess_of_the_least_direct_gap_over_the_band_gap_by_the_optimally_tuned_hybrid_in_eV": 0.06, "tuned_share_of_exact_exchange_at_short_range_in_%": 23.6, "spread_of_the_Wannier_function_that_it's_tuned_on_in_Å²": 1.08}, "structure": {"cell": {"a": 4.685, "b": 5.687, "c": 4.923, "beta": 90.5}, "sites": [["Mg", "2e", 0, 0.1712, 0.25], ["W", "2f", 0.5, 0.6827, 0.25], ["O", "4g", 0.243, 0.1229, 0.5995], ["O", "4g", 0.284, 0.3925, 0.0634]], "relaxed_in": "r²SCAN", "starting_structure": "a measured one from the Crystallography Open Database"}, "notes_on_the_results": {"notes": ["At long range the share is 24.4%, the inverse of the electronic permittivity, which by perturbation theory in r²SCAN is 4.10, the mean of the principal values 3.73, 3.98 and 4.60.", "In exact theory, taking an electron out of the highest filled level costs just that level's depth. A solid's bands are too spread out to show whether a hybrid obeys this, so it is asked of the function. In a cell of 48 atoms, with 0.63 eV added for the hole's periodic images, taking the electron out cost 0.02 eV more than the depth at a share of 23%, and 0.27 eV less than the depth at a share of 30%. A straight line through those gives the tuned share, 23.6%. An error of a tenth in the images' term would move that by 1.5 points.", "Band gap in the tuned hybrid, with spin–orbit coupling: 5.55 eV, indirect, from a point near k = (0.31, 0, −0.3) to the zone-boundary point k = (0, 0.5, 0). The least direct gap is 5.60 eV, at the zone-boundary point k = (0, 0.5, 0). Without the coupling the band gap is 5.56 eV. Here k is in the reciprocal axes of the conventional cell."]}, "run_times": {"this_calculation": ["Our DFT code, r²SCAN DFPT permittivity and Born charges with their ground state (12 atoms, 72 k-points, 288-point k-mesh for the field's response in a reduced basis): 76 s on 16 vCPUs (Intel Xeon).", "pydefect, image-charge correction: 3 s on 4 vCPUs (AMD EPYC).", "Our DFT code, PBE-based global hybrid single point with band energies (12 atoms, 48 k-points, bands at 7 k-points): 29 s on 16 vCPUs (AMD EPYC).", "Our DFT code, range-separated hybrid single point (12 atoms, 48 k-points): 22 s on 16 vCPUs (AMD EPYC).", "Our DFT code, r²SCAN+SOC single point with band energies (12 atoms, 48 k-points, with a search for the band edges over many further k-points): 86 s on 16 vCPUs (Intel Xeon).", "Our DFT code, PBE-based global hybrid+SOC single point with band energies (12 atoms, 48 k-points, bands at 2 k-points): 1.9 min on 16 vCPUs (Intel Xeon)."]}}